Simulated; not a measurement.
{"formula": "Ag2Cr3TaS8", "space_group": "R-3m", "property": "band gap", "method": {"name": "HSE06, without phonons or spin–orbit coupling, but for the values that name the coupling", "program": "dft", "known_error": "In our tests on 44 magnetic insulators of 3d metals, HSE06 missed the measured gap, mostly an edge of absorption, by 0.7 eV on average, and was usually too wide."}, "notes": ["Whether the gap is direct is judged in the zone of the magnetic cell, which is twice as large as the crystal's primitive cell and folds its bands.", "HSE06 can open a false gap in a magnetic chalcogenide, pnictide or intermetallic compound of V, Cr, Fe, Co or Ni that is really a metal, or make a real gap far too wide: in one of our tests three times the measured one.", "That is with the moments along c, and is only an estimate, since a magnet's band edges may be other states in the two methods.", "The remaining notes are on the crystal's structure and ground state.", "r²SCAN can choose the wrong magnetic order, or give one to a crystal that really has none."], "caution": "The crystal's structure or ground state is in some doubt; see the notes after the results.", "structure": {"cell": {"a": 7.308, "c": 17.527}, "sites": [["Ag", "6c", 0, 0, 0.3724], ["Cr", "9d", 0.5, 0, 0.5], ["Ta", "3a", 0, 0, 0], ["S", "6c", 0, 0, 0.2337], ["S", "18h", 0.151, 0.849, 0.088]], "relaxed_in": "r²SCAN", "starting_structure": "a calculated one from the Materials Project"}, "values": {"band_gap_eV": 0.67, "gap_type": "direct", "least_direct_gap_eV": 0.67, "band_gap_with_spin_orbit_eV": 0.65}, "ground_state": {"method": "r²SCAN", "program": "dft", "energy_above_hull_meV_per_atom": 3, "band_gap_eV": 0.26, "band_gap_with_spin_orbit_eV": 0.24, "magnetic_order": "antiferromagnetic"}, "notes_on_the_results": {"notes": ["The gap with spin–orbit coupling is HSE06's, less the 0.02 eV that the coupling takes from the gap in r²SCAN on this structure.", "The coupling changes the ground state's gap, and its direct gaps on average, by so little that the bands are taken not to be inverted by it.", "The remaining notes are on the crystal's structure and ground state.", "The ground state's band edges weren't searched for again with spin–orbit coupling, so its gap with that may be too wide.", "Calculated moments can open a gap as narrow as this crystal's in one that is really a metal, as r²SCAN's do in TaSe₂, though a real gap may also be wider."]}, "run_times": {"this_property": ["HSE06 single point with band energies, 2 runs (28 atoms, 16 k-points, spin-polarised): 92 s (bands at 1 k-point) and 1.8 min (bands at 3 k-points) on 16 vCPUs (AMD EPYC).", "PBEsol+U single point, 6 runs (28 atoms, 4 k-points, spin-polarised): 14 to 25 s each on 4 vCPUs (AMD EPYC), summing to 1.8 min.", "PBEsol+U search for the lowest filling of the orbitals (28 atoms, 4 k-points, spin-polarised, light settings): 8 s on 4 vCPUs (AMD EPYC).", "HSE06 single point with band energies (28 atoms, 16 k-points, bands at 1 k-point, spin-polarised): 3.2 min on 32 vCPUs (AMD EPYC).", "Together these used 2.7 vCPU-hours."]}}